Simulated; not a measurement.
{"material": "amorphous Hf₀.₈La₀.₂O₁.₃₈N₀.₃₅ on 4H-SiC", "family": "amorphous insulators on GaN and silicon carbide", "design": {"channel": "4H-SiC", "host": "Hf", "guest": "La", "share": 0.2, "nitrogen": 0.2}, "what": "one periodic stack of amorphous Hf₀.₈La₀.₂O₁.₃₈N₀.₃₅ and 4H-SiC(0001), with two interfaces", "formula": "Hf28La7C120H24N15O56Si120", "method": "Quenched from the melt with the learned potential PET-MAD, and partly relaxed in r²SCAN with the channel's inner planes held. The barriers use this stack's line-up, HSE06 edges for the channel, and dielectric-dependent PBE0 edges for the vibrating glass. The channel is two mirrored halves, whose backs are capped with hydrogen and face each other across a gap.", "check_against_measurements": {"summary": "Barriers for holes were compared with 18 photoemission values from three groups, mostly of simple oxides on GaN. A change of insulator within one group's values was 0.63 eV off, against 1.03 eV for predicting no change, but among the metal oxides alone it was hardly better than predicting no change. Barriers for electrons failed the same check (1.6 eV off, no better than no change), and oxynitrides, the interface's own dipole and the other properties are unchecked.", "properties": {"barrier for holes": {"bar": "missed, with an error in a change of 0.63 eV, where 0.5 was allowed and predicting no change gives 1.03", "least_change_taken_as_resolved": "0.65 eV"}}, "failed": {"barrier for electrons": "an error in a change of 1.63 eV, against a bar of 0.50 and 1.60 for predicting no change"}}, "known_limit": "Against 12 measured cases on GaN and SiC, ten of this method's conduction edges were within about 0.8 eV, as often high as low. MgO's was about 3 eV too low, and that of an oxide of Al and Ti 1.5 eV too high. So a change in the barrier for electrons between insulators was no better than predicting none.", "caveats": ["By our own rule, a cell is partly crystallised if its cations' strongest Bragg peak is over half a perfect crystal's. Glassy ones have 0.15 to 0.4 of it, and some lie between.", "The hybrid's gaps of these glasses can miss those of real films by about 2 eV either way. Silica's is 9.9 eV against a measured 8.9 (Afanas'ev and Stesmans, 2000), and MgO's barriers on GaN are 2.3 eV for holes and 0.1 for electrons, against a measured 1.2 and 2.8 (Supardan and colleagues, 2019)."], "against_photoemission": "This very pair wasn't compared. In the check's HfO₂ on 4H-SiC, the insulator's conduction edge over the channel's valence edge is 0.23 eV above one group's measured value, and the barrier for holes is 0.57 eV above one group's measured value. Nitrogen moves the valence edge, and this design may miss by another amount.", "quench_ps": 13.8, "partly_crystallised": false, "strongest_bragg_peak_of_the_cations": 0.284, "barriers_ev": {"electrons": 0.211, "holes": 1.303}, "r2scan_gap_at_one_k_point_ev": 2.674, "largest_force_left_ev_angstrom": 0.098, "structure_from_learned_potential": {"lattice_angstrom": [[9.228, 5.328, 0.0], [-9.228, 5.328, 0.0], [0.0, 0.0, 44.149]], "sites_fractional": [["Si", 0.9969, 0.5025, 0.6213], ["Si", 0.1655, 0.8359, 0.6226], ["Si", 0.9995, 0.0037, 0.6214], ["Si", 0.1649, 0.3409, 0.6211], ["Si", 0.3319, 0.6707, 0.6211], ["Si", 0.3319, 0.1717, 0.622], ["Si", 0.4941, 0.5049, 0.6186], ["Si", 0.6673, 0.8374, 0.6207], ["Si", 0.5025, 0.0053, 0.6223], ["Si", 0.6661, 0.3346, 0.621], ["Si", 0.8247, 0.6631, 0.6198], ["Si", 0.8341, 0.1714, 0.6218], ["C", 0.1653, 0.6701, 0.6074], ["C", 0.3329, 0.0035, 0.6079], ["C", 0.1657, 0.171, 0.6076], ["C", 0.3291, 0.5046, 0.6056], ["C", 0.4996, 0.8372, 0.6071], ["C", 0.4992, 0.3365, 0.6072], ["C", 0.6641, 0.6699, 0.6058], ["C", 0.8341, 0.0043, 0.6073], ["C", 0.667, 0.1694, 0.6069], ["C", 0.8301, 0.5005, 0.6064], ["C", 0.9966, 0.8335, 0.6079], ["C", 0.9976, 0.3364, 0.6066], ["Si", 0.1666, 0.6674, 0.5642], ["Si", 0.3333, 0.0004, 0.5645], ["Si", 0.1665, 0.1673, 0.5642], ["Si", 0.3321, 0.5009, 0.5633], ["Si", 0.4997, 0.834, 0.5641], ["Si", 0.4997, 0.3332, 0.5639], ["Si", 0.6664, 0.6674, 0.5633], ["Si", 0.8336, 0.001, 0.564], ["Si", 0.6667, 0.167, 0.564], ["Si", 0.8327, 0.4998, 0.5636], ["Si", 0.9996, 0.8333, 0.5642], ["Si", 0.9994, 0.3337, 0.5639], ["C", 0.1667, 0.5, 0.5496], ["C", 0.3333, 0.8333, 0.5496], ["C", 0.1667, 1.0, 0.5496], ["C", 0.3333, 0.3333, 0.5496], ["C", 0.5, 0.6667, 0.5496], ["C", 0.5, 0.1667, 0.5496], ["C", 0.6667, 0.5, 0.5496], ["C", 0.8333, 0.8333, 0.5496], ["C", 0.6667, 1.0, 0.5496], ["C", 0.8333, 0.3333, 0.5496], ["C", 0.0, 0.6667, 0.5496], ["C", 0.0, 0.1667, 0.5496], ["Si", 0.1667, 0.5, 0.5067], ["Si", 0.3333, 0.8333, 0.5067], ["Si", 0.1667, 1.0, 0.5067], ["Si", 0.3333, 0.3333, 0.5067], ["Si", 0.5, 0.6667, 0.5067], ["Si", 0.5, 0.1667, 0.5067], ["Si", 0.6667, 0.5, 0.5067], ["Si", 0.8333, 0.8333, 0.5067], ["Si", 0.6667, 1.0, 0.5067], ["Si", 0.8333, 0.3333, 0.5067], ["Si", 0.0, 0.6667, 0.5067], ["Si", 0.0, 0.1667, 0.5067], ["C", 0.1667, 0.6667, 0.4924], ["C", 0.3333, 0.0, 0.4924], ["C", 0.1667, 0.1667, 0.4924], ["C", 0.3333, 0.5, 0.4924], ["C", 0.5, 0.8333, 0.4924], ["C", 0.5, 0.3333, 0.4924], ["C", 0.6667, 0.6667, 0.4924], ["C", 0.8333, 0.0, 0.4924], ["C", 0.6667, 0.1667, 0.4924], ["C", 0.8333, 0.5, 0.4924], ["C", 0.0, 0.8333, 0.4924], ["C", 0.0, 0.3333, 0.4924], ["Si", 0.1667, 0.6667, 0.4496], ["Si", 0.3333, 0.0, 0.4496], ["Si", 0.1667, 0.1667, 0.4496], ["Si", 0.3333, 0.5, 0.4496], ["Si", 0.5, 0.8333, 0.4496], ["Si", 0.5, 0.3333, 0.4496], ["Si", 0.6667, 0.6667, 0.4496], ["Si", 0.8333, 0.0, 0.4496], ["Si", 0.6667, 0.1667, 0.4496], ["Si", 0.8333, 0.5, 0.4496], ["Si", 0.0, 0.8333, 0.4496], ["Si", 0.0, 0.3333, 0.4496], ["C", 1.0, 0.5, 0.4355], ["C", 0.1667, 0.8333, 0.4355], ["C", 0.0, 0.0, 0.4355], ["C", 0.1667, 0.3333, 0.4355], ["C", 0.3333, 0.6667, 0.4355], ["C", 0.3333, 0.1667, 0.4355], ["C", 0.5, 0.5, 0.4355], ["C", 0.6667, 0.8333, 0.4355], ["C", 0.5, 1.0, 0.4355], ["C", 0.6667, 0.3333, 0.4355], ["C", 0.8333, 0.6667, 0.4355], ["C", 0.8333, 0.1667, 0.4355], ["Si", 1.0, 0.5, 0.3926], ["Si", 0.1667, 0.8333, 0.3926], ["Si", 0.0, 0.0, 0.3926], ["Si", 0.1667, 0.3333, 0.3926], ["Si", 0.3333, 0.6667, 0.3926], ["Si", 0.3333, 0.1667, 0.3926], ["Si", 0.5, 0.5, 0.3926], ["Si", 0.6667, 0.8333, 0.3926], ["Si", 0.5, 1.0, 0.3926], ["Si", 0.6667, 0.3333, 0.3926], ["Si", 0.8333, 0.6667, 0.3926], ["Si", 0.8333, 0.1667, 0.3926], ["C", 0.1667, 0.6667, 0.3783], ["C", 0.3333, 0.0, 0.3783], ["C", 0.1667, 0.1667, 0.3783], ["C", 0.3333, 0.5, 0.3783], ["C", 0.5, 0.8333, 0.3783], ["C", 0.5, 0.3333, 0.3783], ["C", 0.6667, 0.6667, 0.3783], ["C", 0.8333, 0.0, 0.3783], ["C", 0.6667, 0.1667, 0.3783], ["C", 0.8333, 0.5, 0.3783], ["C", 0.0, 0.8333, 0.3783], ["C", 0.0, 0.3333, 0.3783], ["H", 0.1667, 0.6667, 0.3541], ["H", 0.3333, 0.0, 0.3541], ["H", 0.1667, 0.1667, 0.3541], ["H", 0.3333, 0.5, 0.3541], ["H", 0.5, 0.8333, 0.3541], ["H", 0.5, 0.3333, 0.3541], ["H", 0.6667, 0.6667, 0.3541], ["H", 0.8333, 0.0, 0.3541], ["H", 0.6667, 0.1667, 0.3541], ["H", 0.8333, 0.5, 0.3541], ["H", 0.0, 0.8333, 0.3541], ["H", 0.0, 0.3333, 0.3541], ["Si", 0.9993, 0.5027, 0.9958], ["Si", 0.1705, 0.8318, 0.0014], ["Si", 0.0012, 0.9975, 0.0015], ["Si", 0.1643, 0.3318, 0.9987], ["Si", 0.333, 0.6647, 0.0], ["Si", 0.333, 0.163, 0.0003], ["Si", 0.4983, 0.4954, 0.0019], ["Si", 0.6664, 0.8306, 0.001], ["Si", 0.5013, 0.9995, 0.9988], ["Si", 0.6709, 0.3385, 0.998], ["Si", 0.8339, 0.6671, 0.0019], ["Si", 0.8323, 0.1654, 0.9994], ["C", 0.1665, 0.6634, 0.0136], ["C", 0.3361, 0.9995, 0.0145], ["C", 0.1673, 0.1668, 0.0142], ["C", 0.3314, 0.498, 0.014], ["C", 0.499, 0.8325, 0.0139], ["C", 0.5007, 0.3301, 0.0139], ["C", 0.6646, 0.6637, 0.0153], ["C", 0.8339, 0.999, 0.0141], ["C", 0.6666, 0.1677, 0.0126], ["C", 0.8356, 0.5001, 0.0139], ["C", 0.0034, 0.8335, 0.015], ["C", 0.999, 0.3347, 0.0126], ["Si", 0.1661, 0.6653, 0.0567], ["Si", 0.3342, 0.0001, 0.0572], ["Si", 0.1668, 0.1671, 0.057], ["Si", 0.3325, 0.4996, 0.057], ["Si", 0.4994, 0.8333, 0.0569], ["Si", 0.5005, 0.3326, 0.057], ["Si", 0.666, 0.666, 0.0576], ["Si", 0.8336, 0.0002, 0.0571], ["Si", 0.6666, 0.1672, 0.0563], ["Si", 0.834, 0.4993, 0.0566], ["Si", 0.0008, 0.8335, 0.0575], ["Si", 0.9998, 0.3341, 0.0561], ["C", 0.1667, 0.5, 0.0712], ["C", 0.3333, 0.8333, 0.0712], ["C", 0.1667, 1.0, 0.0712], ["C", 0.3333, 0.3333, 0.0712], ["C", 0.5, 0.6667, 0.0712], ["C", 0.5, 0.1667, 0.0712], ["C", 0.6667, 0.5, 0.0712], ["C", 0.8333, 0.8333, 0.0712], ["C", 0.6667, 1.0, 0.0712], ["C", 0.8333, 0.3333, 0.0712], ["C", 0.0, 0.6667, 0.0712], ["C", 0.0, 0.1667, 0.0712], ["Si", 0.1667, 0.5, 0.1141], ["Si", 0.3333, 0.8333, 0.1141], ["Si", 0.1667, 1.0, 0.1141], ["Si", 0.3333, 0.3333, 0.1141], ["Si", 0.5, 0.6667, 0.1141], ["Si", 0.5, 0.1667, 0.1141], ["Si", 0.6667, 0.5, 0.1141], ["Si", 0.8333, 0.8333, 0.1141], ["Si", 0.6667, 1.0, 0.1141], ["Si", 0.8333, 0.3333, 0.1141], ["Si", 0.0, 0.6667, 0.1141], ["Si", 0.0, 0.1667, 0.1141], ["C", 0.1667, 0.6667, 0.1283], ["C", 0.3333, 0.0, 0.1283], ["C", 0.1667, 0.1667, 0.1283], ["C", 0.3333, 0.5, 0.1283], ["C", 0.5, 0.8333, 0.1283], ["C", 0.5, 0.3333, 0.1283], ["C", 0.6667, 0.6667, 0.1283], ["C", 0.8333, 0.0, 0.1283], ["C", 0.6667, 0.1667, 0.1283], ["C", 0.8333, 0.5, 0.1283], ["C", 0.0, 0.8333, 0.1283], ["C", 0.0, 0.3333, 0.1283], ["Si", 0.1667, 0.6667, 0.1711], ["Si", 0.3333, 0.0, 0.1711], ["Si", 0.1667, 0.1667, 0.1711], ["Si", 0.3333, 0.5, 0.1711], ["Si", 0.5, 0.8333, 0.1711], ["Si", 0.5, 0.3333, 0.1711], ["Si", 0.6667, 0.6667, 0.1711], ["Si", 0.8333, 0.0, 0.1711], ["Si", 0.6667, 0.1667, 0.1711], ["Si", 0.8333, 0.5, 0.1711], ["Si", 0.0, 0.8333, 0.1711], ["Si", 0.0, 0.3333, 0.1711], ["C", 1.0, 0.5, 0.1852], ["C", 0.1667, 0.8333, 0.1852], ["C", 0.0, 0.0, 0.1852], ["C", 0.1667, 0.3333, 0.1852], ["C", 0.3333, 0.6667, 0.1852], ["C", 0.3333, 0.1667, 0.1852], ["C", 0.5, 0.5, 0.1852], ["C", 0.6667, 0.8333, 0.1852], ["C", 0.5, 1.0, 0.1852], ["C", 0.6667, 0.3333, 0.1852], ["C", 0.8333, 0.6667, 0.1852], ["C", 0.8333, 0.1667, 0.1852], ["Si", 1.0, 0.5, 0.2281], ["Si", 0.1667, 0.8333, 0.2281], ["Si", 0.0, 0.0, 0.2281], ["Si", 0.1667, 0.3333, 0.2281], ["Si", 0.3333, 0.6667, 0.2281], ["Si", 0.3333, 0.1667, 0.2281], ["Si", 0.5, 0.5, 0.2281], ["Si", 0.6667, 0.8333, 0.2281], ["Si", 0.5, 1.0, 0.2281], ["Si", 0.6667, 0.3333, 0.2281], ["Si", 0.8333, 0.6667, 0.2281], ["Si", 0.8333, 0.1667, 0.2281], ["C", 0.1667, 0.6667, 0.2424], ["C", 0.3333, 0.0, 0.2424], ["C", 0.1667, 0.1667, 0.2424], ["C", 0.3333, 0.5, 0.2424], ["C", 0.5, 0.8333, 0.2424], ["C", 0.5, 0.3333, 0.2424], ["C", 0.6667, 0.6667, 0.2424], ["C", 0.8333, 0.0, 0.2424], ["C", 0.6667, 0.1667, 0.2424], ["C", 0.8333, 0.5, 0.2424], ["C", 0.0, 0.8333, 0.2424], ["C", 0.0, 0.3333, 0.2424], ["H", 0.1667, 0.6667, 0.2666], ["H", 0.3333, 0.0, 0.2666], ["H", 0.1667, 0.1667, 0.2666], ["H", 0.3333, 0.5, 0.2666], ["H", 0.5, 0.8333, 0.2666], ["H", 0.5, 0.3333, 0.2666], ["H", 0.6667, 0.6667, 0.2666], ["H", 0.8333, 0.0, 0.2666], ["H", 0.6667, 0.1667, 0.2666], ["H", 0.8333, 0.5, 0.2666], ["H", 0.0, 0.8333, 0.2666], ["H", 0.0, 0.3333, 0.2666], ["O", 0.2113, 0.0331, 0.72], ["O", 0.335, 0.6628, 0.9613], ["O", 0.7196, 0.1662, 0.8713], ["Hf", 0.9694, 0.8109, 0.6803], ["O", 0.0596, 0.6643, 0.8381], ["O", 0.6664, 0.8375, 0.6579], ["O", 0.8436, 0.3429, 0.7207], ["O", 0.1869, 0.8387, 0.9643], ["N", 0.5432, 0.7111, 0.7213], ["O", 0.834, 0.9935, 0.8358], ["La", 0.7906, 0.7997, 0.8781], ["Hf", 0.3417, 0.012, 0.6844], ["O", 0.1087, 0.4688, 0.7883], ["N", 0.1621, 0.8427, 0.6623], ["Hf", 0.1947, 0.6745, 0.7995], ["O", 0.9903, 0.8682, 0.8456], ["Hf", 0.3809, 0.5406, 0.7497], ["Hf", 0.7021, 0.197, 0.6886], ["O", 0.332, 0.1747, 0.6598], ["N", 0.4893, 0.2604, 0.8293], ["O", 0.5087, 0.2038, 0.7102], ["O", 0.3193, 0.6877, 0.7612], ["Hf", 0.3658, 0.0555, 0.8101], ["O", 0.8652, 0.0173, 0.9017], ["La", 0.1159, 0.2065, 0.6961], ["Hf", 0.6843, 0.8191, 0.8056], ["N", 0.732, 0.5677, 0.8207], ["O", 0.1509, 0.4237, 0.7312], ["N", 0.0434, 0.7096, 0.7761], ["Hf", 0.5494, 0.6601, 0.9351], ["N", 0.0045, 0.5182, 0.9563], ["O", 0.991, 0.7003, 0.7165], ["Hf", 0.0521, 0.8786, 0.7515], ["O", 0.4525, 0.2744, 0.9017], ["O", 0.3767, 0.874, 0.8022], ["Hf", 0.5126, 0.4489, 0.8086], ["O", 0.542, 0.6348, 0.7842], ["N", 0.3499, 0.4945, 0.9101], ["Hf", 0.38, 0.2024, 0.7472], ["O", 0.9101, 0.8826, 0.7184], ["Hf", 0.3389, 0.3213, 0.9335], ["O", 0.579, 0.7312, 0.8466], ["La", 0.5715, 0.4538, 0.6897], ["O", 0.1284, 0.192, 0.8479], ["La", 0.6309, 0.2084, 0.9186], ["O", 0.9873, 0.3459, 0.8439], ["Hf", 0.9692, 0.3043, 0.7592], ["O", 0.4691, 0.0897, 0.766], ["O", 0.3561, 0.8583, 0.7128], ["La", 0.7974, 0.4892, 0.754], ["O", 0.1652, 0.1399, 0.9136], ["O", 0.2215, 0.6682, 0.8982], ["Hf", 0.8668, 0.582, 0.9304], ["O", 0.4838, 0.482, 0.9644], ["O", 0.8329, 0.1778, 0.6594], ["Hf", 0.1452, 0.4823, 0.9293], ["O", 0.924, 0.1284, 0.7337], ["O", 0.8075, 0.6534, 0.6579], ["N", 0.5132, 0.0132, 0.6618], ["O", 0.6436, 0.0063, 0.7142], ["Hf", 0.7549, 0.9217, 0.7364], ["Hf", 0.3959, 0.6316, 0.8722], ["Hf", 0.4666, 0.9039, 0.7557], ["O", 0.2663, 0.5983, 0.8359], ["O", 0.6904, 0.6239, 0.9146], ["O", 0.0085, 0.9964, 0.9635], ["O", 0.9916, 0.5059, 0.6577], ["O", 0.021, 0.2023, 0.7928], ["O", 0.4986, 0.9929, 0.9611], ["Hf", 0.0377, 0.0446, 0.812], ["O", 0.3767, 0.4334, 0.8466], ["Hf", 0.3787, 0.8304, 0.9305], ["O", 0.1641, 0.3533, 0.6578], ["Hf", 0.1464, 0.9558, 0.9345], ["N", 0.6547, 0.9354, 0.7743], ["O", 0.6587, 0.8189, 0.9645], ["Hf", 0.5106, 0.8201, 0.685], ["N", 0.8869, 0.8635, 0.7834], ["O", 0.4823, 0.513, 0.6551], ["O", 0.8306, 0.1545, 0.9621], ["O", 0.9987, 0.9988, 0.6592], ["Hf", 0.148, 0.8119, 0.873], ["Hf", 0.9782, 0.1429, 0.9364], ["O", 0.792, 0.4322, 0.8975], ["O", 0.3134, 0.3875, 0.7863], ["Hf", 0.8985, 0.1612, 0.8668], ["La", 0.7791, 0.375, 0.8415], ["O", 0.6695, 0.3323, 0.659], ["O", 0.3368, 0.6798, 0.6591], ["N", 0.2657, 0.0074, 0.8513], ["O", 0.3244, 0.1541, 0.9629], ["O", 0.8357, 0.6769, 0.9658], ["N", 0.1613, 0.3282, 0.9592], ["O", 0.8261, 0.3431, 0.7832], ["N", 0.204, 0.0552, 0.7826], ["Hf", 0.1752, 0.3825, 0.8216], ["Hf", 0.3355, 0.2205, 0.8633], ["O", 0.5514, 0.3861, 0.7657], ["O", 0.307, 0.9501, 0.9093], ["O", 0.36, 0.359, 0.7225], ["O", 0.0063, 0.3027, 0.9063], ["La", 0.1333, 0.5973, 0.6967], ["Hf", 0.931, 0.7215, 0.8128], ["N", 0.0054, 0.7826, 0.9075], ["O", 0.6809, 0.3555, 0.9609], ["N", 0.5169, 0.7952, 0.906]]}, "structure_after_r2scan": {"lattice_angstrom": [[9.228, 5.328, 0.0], [-9.228, 5.328, 0.0], [0.0, 0.0, 44.149]], "sites_fractional": [["Si", 0.9979, 0.5012, 0.621], ["Si", 0.1668, 0.8343, 0.6223], ["Si", 0.9998, 0.0022, 0.6214], ["Si", 0.1651, 0.3387, 0.621], ["Si", 0.3328, 0.6686, 0.6209], ["Si", 0.3324, 0.1697, 0.6218], ["Si", 0.4951, 0.5022, 0.6186], ["Si", 0.6677, 0.8351, 0.6203], ["Si", 0.5038, 0.0037, 0.6221], ["Si", 0.6675, 0.3336, 0.6208], ["Si", 0.8261, 0.6624, 0.6195], ["Si", 0.8348, 0.17, 0.6214], ["C", 0.1663, 0.6685, 0.6072], ["C", 0.3339, 0.0023, 0.6078], ["C", 0.1662, 0.1694, 0.6075], ["C", 0.3302, 0.5026, 0.6057], ["C", 0.5003, 0.8354, 0.6069], ["C", 0.4998, 0.3346, 0.6071], ["C", 0.6646, 0.6678, 0.6057], ["C", 0.8345, 0.0027, 0.6072], ["C", 0.6678, 0.1684, 0.6067], ["C", 0.8312, 0.4999, 0.6063], ["C", 0.9976, 0.8327, 0.6077], ["C", 0.9985, 0.3352, 0.6065], ["Si", 0.1668, 0.6671, 0.5641], ["Si", 0.3335, 0.0002, 0.5644], ["Si", 0.1665, 0.1671, 0.5642], ["Si", 0.3322, 0.5005, 0.5634], ["Si", 0.4998, 0.8337, 0.564], ["Si", 0.4999, 0.3329, 0.5639], ["Si", 0.6664, 0.667, 0.5633], ["Si", 0.8338, 0.0008, 0.564], ["Si", 0.6668, 0.1668, 0.5639], ["Si", 0.8328, 0.4996, 0.5636], ["Si", 0.9997, 0.8331, 0.5642], ["Si", 0.9996, 0.3335, 0.5639], ["C", 0.1667, 0.5, 0.5496], ["C", 0.3333, 0.8333, 0.5496], ["C", 0.1667, 1.0, 0.5496], ["C", 0.3333, 0.3333, 0.5496], ["C", 0.5, 0.6667, 0.5496], ["C", 0.5, 0.1667, 0.5496], ["C", 0.6667, 0.5, 0.5496], ["C", 0.8333, 0.8333, 0.5496], ["C", 0.6667, 1.0, 0.5496], ["C", 0.8333, 0.3333, 0.5496], ["C", 0.0, 0.6667, 0.5496], ["C", 0.0, 0.1667, 0.5496], ["Si", 0.1667, 0.5, 0.5067], ["Si", 0.3333, 0.8333, 0.5067], ["Si", 0.1667, 1.0, 0.5067], ["Si", 0.3333, 0.3333, 0.5067], ["Si", 0.5, 0.6667, 0.5067], ["Si", 0.5, 0.1667, 0.5067], ["Si", 0.6667, 0.5, 0.5067], ["Si", 0.8333, 0.8333, 0.5067], ["Si", 0.6667, 1.0, 0.5067], ["Si", 0.8333, 0.3333, 0.5067], ["Si", 0.0, 0.6667, 0.5067], ["Si", 0.0, 0.1667, 0.5067], ["C", 0.1667, 0.6667, 0.4924], ["C", 0.3333, 0.0, 0.4924], ["C", 0.1667, 0.1667, 0.4924], ["C", 0.3333, 0.5, 0.4924], ["C", 0.5, 0.8333, 0.4924], ["C", 0.5, 0.3333, 0.4924], ["C", 0.6667, 0.6667, 0.4924], ["C", 0.8333, 0.0, 0.4924], ["C", 0.6667, 0.1667, 0.4924], ["C", 0.8333, 0.5, 0.4924], ["C", 0.0, 0.8333, 0.4924], ["C", 0.0, 0.3333, 0.4924], ["Si", 0.1667, 0.6667, 0.4496], ["Si", 0.3333, 0.0, 0.4496], ["Si", 0.1667, 0.1667, 0.4496], ["Si", 0.3333, 0.5, 0.4496], ["Si", 0.5, 0.8333, 0.4496], ["Si", 0.5, 0.3333, 0.4496], ["Si", 0.6667, 0.6667, 0.4496], ["Si", 0.8333, 0.0, 0.4496], ["Si", 0.6667, 0.1667, 0.4496], ["Si", 0.8333, 0.5, 0.4496], ["Si", 0.0, 0.8333, 0.4496], ["Si", 0.0, 0.3333, 0.4496], ["C", 1.0, 0.5, 0.4355], ["C", 0.1667, 0.8333, 0.4355], ["C", 0.0, 0.0, 0.4355], ["C", 0.1667, 0.3333, 0.4355], ["C", 0.3333, 0.6667, 0.4355], ["C", 0.3333, 0.1667, 0.4355], ["C", 0.5, 0.5, 0.4355], ["C", 0.6667, 0.8333, 0.4355], ["C", 0.5, 1.0, 0.4355], ["C", 0.6667, 0.3333, 0.4355], ["C", 0.8333, 0.6667, 0.4355], ["C", 0.8333, 0.1667, 0.4355], ["Si", 1.0, 0.5, 0.3926], ["Si", 0.1667, 0.8333, 0.3926], ["Si", 0.0, 0.0, 0.3926], ["Si", 0.1667, 0.3333, 0.3926], ["Si", 0.3333, 0.6667, 0.3926], ["Si", 0.3333, 0.1667, 0.3926], ["Si", 0.5, 0.5, 0.3926], ["Si", 0.6667, 0.8333, 0.3926], ["Si", 0.5, 1.0, 0.3926], ["Si", 0.6667, 0.3333, 0.3926], ["Si", 0.8333, 0.6667, 0.3926], ["Si", 0.8333, 0.1667, 0.3926], ["C", 0.1667, 0.6667, 0.3783], ["C", 0.3333, 0.0, 0.3783], ["C", 0.1667, 0.1667, 0.3783], ["C", 0.3333, 0.5, 0.3783], ["C", 0.5, 0.8333, 0.3783], ["C", 0.5, 0.3333, 0.3783], ["C", 0.6667, 0.6667, 0.3783], ["C", 0.8333, 0.0, 0.3783], ["C", 0.6667, 0.1667, 0.3783], ["C", 0.8333, 0.5, 0.3783], ["C", 0.0, 0.8333, 0.3783], ["C", 0.0, 0.3333, 0.3783], ["H", 0.1667, 0.6667, 0.3541], ["H", 0.3333, 0.0, 0.3541], ["H", 0.1667, 0.1667, 0.3541], ["H", 0.3333, 0.5, 0.3541], ["H", 0.5, 0.8333, 0.3541], ["H", 0.5, 0.3333, 0.3541], ["H", 0.6667, 0.6667, 0.3541], ["H", 0.8333, 0.0, 0.3541], ["H", 0.6667, 0.1667, 0.3541], ["H", 0.8333, 0.5, 0.3541], ["H", 0.0, 0.8333, 0.3541], ["H", 0.0, 0.3333, 0.3541], ["Si", 0.9998, 0.5015, 0.9958], ["Si", 0.1707, 0.8309, 0.0012], ["Si", 0.0012, 0.9961, 0.0015], ["Si", 0.1649, 0.3306, 0.9985], ["Si", 0.3335, 0.6641, 0.9999], ["Si", 0.3328, 0.1616, 0.0005], ["Si", 0.4987, 0.4946, 0.0019], ["Si", 0.6665, 0.8298, 0.0009], ["Si", 0.5012, 0.9983, 0.9986], ["Si", 0.6705, 0.3372, 0.998], ["Si", 0.8338, 0.666, 0.0017], ["Si", 0.8323, 0.1643, 0.9991], ["C", 0.167, 0.6629, 0.0135], ["C", 0.3361, 0.9983, 0.0145], ["C", 0.1671, 0.1655, 0.0141], ["C", 0.332, 0.4975, 0.0139], ["C", 0.4995, 0.8319, 0.0138], ["C", 0.5006, 0.3293, 0.014], ["C", 0.6651, 0.6632, 0.0152], ["C", 0.834, 0.9982, 0.014], ["C", 0.6667, 0.1665, 0.0124], ["C", 0.8354, 0.4993, 0.0138], ["C", 0.0032, 0.8321, 0.0149], ["C", 0.9991, 0.3333, 0.0124], ["Si", 0.1662, 0.6652, 0.0566], ["Si", 0.3342, 0.9999, 0.0571], ["Si", 0.1667, 0.1669, 0.0569], ["Si", 0.3324, 0.4995, 0.0569], ["Si", 0.4993, 0.8331, 0.0568], ["Si", 0.5005, 0.3324, 0.0569], ["Si", 0.6661, 0.6657, 0.0575], ["Si", 0.8335, 0.9999, 0.057], ["Si", 0.6666, 0.1669, 0.0562], ["Si", 0.834, 0.4992, 0.0565], ["Si", 0.0008, 0.8332, 0.0574], ["Si", 0.9997, 0.3338, 0.0559], ["C", 0.1667, 0.5, 0.0712], ["C", 0.3333, 0.8333, 0.0712], ["C", 0.1667, 1.0, 0.0712], ["C", 0.3333, 0.3333, 0.0712], ["C", 0.5, 0.6667, 0.0712], ["C", 0.5, 0.1667, 0.0712], ["C", 0.6667, 0.5, 0.0712], ["C", 0.8333, 0.8333, 0.0712], ["C", 0.6667, 1.0, 0.0712], ["C", 0.8333, 0.3333, 0.0712], ["C", 0.0, 0.6667, 0.0712], ["C", 0.0, 0.1667, 0.0712], ["Si", 0.1667, 0.5, 0.1141], ["Si", 0.3333, 0.8333, 0.1141], ["Si", 0.1667, 1.0, 0.1141], ["Si", 0.3333, 0.3333, 0.1141], ["Si", 0.5, 0.6667, 0.1141], ["Si", 0.5, 0.1667, 0.1141], ["Si", 0.6667, 0.5, 0.1141], ["Si", 0.8333, 0.8333, 0.1141], ["Si", 0.6667, 1.0, 0.1141], ["Si", 0.8333, 0.3333, 0.1141], ["Si", 0.0, 0.6667, 0.1141], ["Si", 0.0, 0.1667, 0.1141], ["C", 0.1667, 0.6667, 0.1283], ["C", 0.3333, 0.0, 0.1283], ["C", 0.1667, 0.1667, 0.1283], ["C", 0.3333, 0.5, 0.1283], ["C", 0.5, 0.8333, 0.1283], ["C", 0.5, 0.3333, 0.1283], ["C", 0.6667, 0.6667, 0.1283], ["C", 0.8333, 0.0, 0.1283], ["C", 0.6667, 0.1667, 0.1283], ["C", 0.8333, 0.5, 0.1283], ["C", 0.0, 0.8333, 0.1283], ["C", 0.0, 0.3333, 0.1283], ["Si", 0.1667, 0.6667, 0.1711], ["Si", 0.3333, 0.0, 0.1711], ["Si", 0.1667, 0.1667, 0.1711], ["Si", 0.3333, 0.5, 0.1711], ["Si", 0.5, 0.8333, 0.1711], ["Si", 0.5, 0.3333, 0.1711], ["Si", 0.6667, 0.6667, 0.1711], ["Si", 0.8333, 0.0, 0.1711], ["Si", 0.6667, 0.1667, 0.1711], ["Si", 0.8333, 0.5, 0.1711], ["Si", 0.0, 0.8333, 0.1711], ["Si", 0.0, 0.3333, 0.1711], ["C", 1.0, 0.5, 0.1852], ["C", 0.1667, 0.8333, 0.1852], ["C", 0.0, 0.0, 0.1852], ["C", 0.1667, 0.3333, 0.1852], ["C", 0.3333, 0.6667, 0.1852], ["C", 0.3333, 0.1667, 0.1852], ["C", 0.5, 0.5, 0.1852], ["C", 0.6667, 0.8333, 0.1852], ["C", 0.5, 1.0, 0.1852], ["C", 0.6667, 0.3333, 0.1852], ["C", 0.8333, 0.6667, 0.1852], ["C", 0.8333, 0.1667, 0.1852], ["Si", 1.0, 0.5, 0.2281], ["Si", 0.1667, 0.8333, 0.2281], ["Si", 0.0, 0.0, 0.2281], ["Si", 0.1667, 0.3333, 0.2281], ["Si", 0.3333, 0.6667, 0.2281], ["Si", 0.3333, 0.1667, 0.2281], ["Si", 0.5, 0.5, 0.2281], ["Si", 0.6667, 0.8333, 0.2281], ["Si", 0.5, 1.0, 0.2281], ["Si", 0.6667, 0.3333, 0.2281], ["Si", 0.8333, 0.6667, 0.2281], ["Si", 0.8333, 0.1667, 0.2281], ["C", 0.1667, 0.6667, 0.2424], ["C", 0.3333, 0.0, 0.2424], ["C", 0.1667, 0.1667, 0.2424], ["C", 0.3333, 0.5, 0.2424], ["C", 0.5, 0.8333, 0.2424], ["C", 0.5, 0.3333, 0.2424], ["C", 0.6667, 0.6667, 0.2424], ["C", 0.8333, 0.0, 0.2424], ["C", 0.6667, 0.1667, 0.2424], ["C", 0.8333, 0.5, 0.2424], ["C", 0.0, 0.8333, 0.2424], ["C", 0.0, 0.3333, 0.2424], ["H", 0.1667, 0.6667, 0.2666], ["H", 0.3333, 0.0, 0.2666], ["H", 0.1667, 0.1667, 0.2666], ["H", 0.3333, 0.5, 0.2666], ["H", 0.5, 0.8333, 0.2666], ["H", 0.5, 0.3333, 0.2666], ["H", 0.6667, 0.6667, 0.2666], ["H", 0.8333, 0.0, 0.2666], ["H", 0.6667, 0.1667, 0.2666], ["H", 0.8333, 0.5, 0.2666], ["H", 0.0, 0.8333, 0.2666], ["H", 0.0, 0.3333, 0.2666], ["O", 0.2146, 0.0305, 0.7196], ["O", 0.3357, 0.6607, 0.9611], ["O", 0.7234, 0.1585, 0.8715], ["Hf", 0.9739, 0.8086, 0.6801], ["O", 0.0646, 0.659, 0.8379], ["O", 0.6668, 0.8331, 0.6573], ["O", 0.8493, 0.3393, 0.7204], ["O", 0.1867, 0.8366, 0.9641], ["N", 0.547, 0.7079, 0.7209], ["O", 0.8391, 0.9896, 0.8357], ["La", 0.7911, 0.796, 0.8784], ["Hf", 0.3436, 0.0078, 0.6841], ["O", 0.114, 0.4636, 0.788], ["N", 0.1654, 0.8402, 0.6618], ["Hf", 0.199, 0.6682, 0.7992], ["O", 0.9917, 0.8599, 0.846], ["Hf", 0.3887, 0.5377, 0.7499], ["Hf", 0.7046, 0.1943, 0.6883], ["O", 0.3322, 0.1693, 0.6595], ["N", 0.4928, 0.2563, 0.8298], ["O", 0.5157, 0.202, 0.71], ["O", 0.3234, 0.682, 0.761], ["Hf", 0.3726, 0.0519, 0.8102], ["O", 0.8719, 0.0141, 0.9018], ["La", 0.1247, 0.2056, 0.6959], ["Hf", 0.6921, 0.8192, 0.8053], ["N", 0.7386, 0.5572, 0.8196], ["O", 0.1549, 0.4173, 0.7307], ["N", 0.0457, 0.7014, 0.7759], ["Hf", 0.5508, 0.6586, 0.9355], ["N", 0.0057, 0.5144, 0.9562], ["O", 0.9961, 0.697, 0.7159], ["Hf", 0.0553, 0.8717, 0.7513], ["O", 0.4564, 0.2681, 0.9024], ["O", 0.3811, 0.8688, 0.8017], ["Hf", 0.5178, 0.4484, 0.8098], ["O", 0.5547, 0.6324, 0.7834], ["N", 0.3525, 0.49, 0.91], ["Hf", 0.3863, 0.1969, 0.7471], ["O", 0.9115, 0.8743, 0.7187], ["Hf", 0.3434, 0.3188, 0.9339], ["O", 0.5829, 0.7202, 0.8459], ["La", 0.5795, 0.4571, 0.6898], ["O", 0.133, 0.1874, 0.848], ["La", 0.6379, 0.2044, 0.9194], ["O", 0.9892, 0.338, 0.8431], ["Hf", 0.9753, 0.2974, 0.7592], ["O", 0.4755, 0.0855, 0.7657], ["O", 0.3603, 0.8557, 0.7126], ["La", 0.7962, 0.4756, 0.7549], ["O", 0.1688, 0.1389, 0.9136], ["O", 0.2229, 0.6639, 0.898], ["Hf", 0.8675, 0.5783, 0.9306], ["O", 0.4862, 0.4805, 0.9644], ["O", 0.833, 0.1747, 0.6588], ["Hf", 0.1467, 0.4798, 0.9295], ["O", 0.9297, 0.124, 0.733], ["O", 0.8117, 0.654, 0.6576], ["N", 0.5151, 0.0097, 0.6615], ["O", 0.6494, 0.0027, 0.7136], ["Hf", 0.7591, 0.9182, 0.7358], ["Hf", 0.3988, 0.6275, 0.8723], ["Hf", 0.4703, 0.8985, 0.7556], ["O", 0.2718, 0.5939, 0.8355], ["O", 0.6902, 0.6203, 0.9146], ["O", 0.0092, 0.9948, 0.9634], ["O", 0.9923, 0.5042, 0.6575], ["O", 0.0298, 0.1965, 0.7925], ["O", 0.4985, 0.9905, 0.9608], ["Hf", 0.0463, 0.0395, 0.8125], ["O", 0.3786, 0.4263, 0.8471], ["Hf", 0.3781, 0.8271, 0.9304], ["O", 0.1634, 0.3494, 0.6577], ["Hf", 0.1475, 0.9539, 0.9343], ["N", 0.6605, 0.933, 0.774], ["O", 0.6594, 0.8182, 0.9644], ["Hf", 0.5134, 0.8176, 0.6845], ["N", 0.8946, 0.8591, 0.7839], ["O", 0.4841, 0.5065, 0.6552], ["O", 0.8312, 0.1537, 0.9617], ["O", 0.0009, 0.9964, 0.6592], ["Hf", 0.1478, 0.8081, 0.8728], ["Hf", 0.9803, 0.1409, 0.9367], ["O", 0.7948, 0.4283, 0.8976], ["O", 0.32, 0.3882, 0.7868], ["Hf", 0.9043, 0.1568, 0.867], ["La", 0.7808, 0.3668, 0.8419], ["O", 0.671, 0.3301, 0.6586], ["O", 0.3385, 0.6775, 0.6588], ["N", 0.2668, 0.0036, 0.8505], ["O", 0.3245, 0.1512, 0.9631], ["O", 0.8365, 0.6749, 0.9655], ["N", 0.1632, 0.3262, 0.9589], ["O", 0.8314, 0.3338, 0.7838], ["N", 0.2103, 0.0497, 0.7823], ["Hf", 0.1797, 0.3777, 0.8217], ["Hf", 0.3399, 0.2168, 0.8641], ["O", 0.5527, 0.3785, 0.767], ["O", 0.3061, 0.9465, 0.9087], ["O", 0.3688, 0.3574, 0.7227], ["O", 0.0092, 0.3003, 0.9062], ["La", 0.1341, 0.5906, 0.6965], ["Hf", 0.9356, 0.7143, 0.813], ["N", 0.0065, 0.7785, 0.9073], ["O", 0.6803, 0.3531, 0.9608], ["N", 0.5182, 0.7923, 0.9057]]}, "definitions": "The barrier for holes is the channel's valence edge less the insulator's, and that for electrons is the insulator's conduction edge less the channel's. By our own rule, the glass's valence edge passes over one filled level for every 20 anions, which in oxides usually puts it 0.2 to 0.7 eV under the highest, and with nitrogen can put it further. Its conduction edge passes over up to as many empty levels that are spread over fewer than ten atoms.", "run_times": ["r²SCAN and HSE06 on the channel's crystal (8 atoms): 8 s on 16 vCPUs (Intel Xeon).", "melt, quench and vibrations of the glass with PET-MAD, 6 runs (98 atoms): 1,783 to 2,175 s each on 4 vCPUs (AMD EPYC).", "r²SCAN relaxation of the glass in the DFT code, 6 runs (98 atoms): 280 to 659 s each on 16 vCPUs (AMD EPYC, Intel Xeon).", "levels of the glass in the DFT code, once with HSE06 and twice with dielectric-dependent PBE0, 6 runs (98 atoms): 668 to 1,405 s each on 16 vCPUs (AMD EPYC, Intel Xeon).", "melt and quench of the insulator on the channel with PET-MAD, 10 runs (274 atoms): 1,277 to 2,899 s each on 16 vCPUs (AMD EPYC).", "r²SCAN relaxation of the stack in the DFT code, 10 runs (370 atoms): 274 to 670 s each on 16 vCPUs (AMD EPYC, Intel Xeon)."]}